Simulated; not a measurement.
{"formula": "Pb5Zr3Ti2O15", "space_group": "Cmm2", "property": "shifts of the vibrations at Γ with pressure", "method": {"name": "harmonic modes at Γ, from force constants by perturbation theory in r²SCAN, in cells with 2% less and more volume, with the shape and atoms relaxed", "program": "The DFT code, with our own scripts for the modes and their slopes", "known_error": "In our tests on 14 insulators without moments, half of 62 measured slopes, all under 10 cm⁻¹ per GPa, were met within 0.4, and nine in ten within 1.1."}, "notes": ["A Grüneisen parameter is −d ln ν/d ln V, and a slope is that times the frequency over the bulk modulus, both at zero pressure and 0 K.", "A line whose frequency is imaginary or zero is given no shift.", "Under 50 cm⁻¹ neither a Grüneisen parameter nor a slope counts as a value, since a small error in the forces can change them much.", "In our tests, two codes' Grüneisen parameters differed by up to 0.15 for lines above 170 cm⁻¹, and mostly by up to 0.4 for those from 90 to 150, and none under 90 was compared. For a line near 90 cm⁻¹ that pressure softens fast, they were −5.9 and −4.4.", "Polar modes are taken at their transverse frequencies.", "A negative frequency is an imaginary one.", "The vibrations are calculated without spin–orbit coupling, which can shift them with such heavy atoms.", "The remaining notes are on the crystal's structure and ground state.", "The gap in r²SCAN is typically 20 to 30% too narrow, by our tests."], "caution": "Some of these results are doubtful; see the notes after them.", "values": {"highest_mode_slope_cm-1_per_GPa": null, "highest_mode_gruneisen_parameter": null, "least_gruneisen_parameter_of_modes_from_50_cm-1": null, "modes": [{"frequency_cm-1": -48, "symmetry": "B1", "allowed_in": "Raman and infrared", "gruneisen_parameter": null, "slope_cm-1_per_GPa": null, "kinetic_energy_and_motion": "Pb 57%, O 38%"}, {"frequency_cm-1": -40, "symmetry": "A2", "allowed_in": "Raman", "gruneisen_parameter": null, "slope_cm-1_per_GPa": null, "kinetic_energy_and_motion": "Pb 63%, O 37%"}, {"frequency_cm-1": -5, "symmetry": "B1", "allowed_in": "Raman and infrared", "gruneisen_parameter": null, "slope_cm-1_per_GPa": null, "kinetic_energy_and_motion": "Pb 78%, O 17%"}, {"frequency_cm-1": 36, "symmetry": "B2", "allowed_in": "Raman and infrared", "gruneisen_parameter": null, "slope_cm-1_per_GPa": null, "kinetic_energy_and_motion": "O 42%, Pb 41%"}, {"frequency_cm-1": 39, "symmetry": "B2", "allowed_in": "Raman and infrared", "gruneisen_parameter": null, "slope_cm-1_per_GPa": null, "kinetic_energy_and_motion": "Pb 93%"}, {"frequency_cm-1": 44, "symmetry": "B1", "allowed_in": "Raman and infrared", "gruneisen_parameter": null, "slope_cm-1_per_GPa": null, "kinetic_energy_and_motion": "Pb 77%"}, {"frequency_cm-1": 47, "symmetry": "A2", "allowed_in": "Raman", "gruneisen_parameter": null, "slope_cm-1_per_GPa": null, "kinetic_energy_and_motion": "Pb 89%"}, {"frequency_cm-1": 52, "symmetry": "A1", "allowed_in": "Raman and infrared", "gruneisen_parameter": null, "slope_cm-1_per_GPa": null, "kinetic_energy_and_motion": "Pb 89%"}, {"frequency_cm-1": 58, "symmetry": "B2", "allowed_in": "Raman and infrared", "gruneisen_parameter": null, "slope_cm-1_per_GPa": null, "kinetic_energy_and_motion": "Pb 83%"}, {"frequency_cm-1": 63, "symmetry": "A1", "allowed_in": "Raman and infrared", "gruneisen_parameter": null, "slope_cm-1_per_GPa": null, "kinetic_energy_and_motion": "Pb 90%"}, {"frequency_cm-1": 67, "symmetry": "A2", "allowed_in": "Raman", "gruneisen_parameter": null, "slope_cm-1_per_GPa": null, "kinetic_energy_and_motion": "O 55%, Pb 37%"}, {"frequency_cm-1": 74, "symmetry": "B2", "allowed_in": "Raman and infrared", "gruneisen_parameter": null, "slope_cm-1_per_GPa": null, "kinetic_energy_and_motion": "Pb 97%"}, {"frequency_cm-1": 75, "symmetry": "A1", "allowed_in": "Raman and infrared", "gruneisen_parameter": null, "slope_cm-1_per_GPa": null, "kinetic_energy_and_motion": "Pb 97%"}, {"frequency_cm-1": 77, "symmetry": "A1", "allowed_in": "Raman and infrared", "gruneisen_parameter": null, "slope_cm-1_per_GPa": null, "kinetic_energy_and_motion": "Pb 98%"}, {"frequency_cm-1": 80, "symmetry": "B2", "allowed_in": "Raman and infrared", "gruneisen_parameter": null, "slope_cm-1_per_GPa": null, "kinetic_energy_and_motion": "Pb 92%"}, {"frequency_cm-1": 95, "symmetry": "B1", "allowed_in": "Raman and infrared", "gruneisen_parameter": null, "slope_cm-1_per_GPa": null, "kinetic_energy_and_motion": "O 79%"}, {"frequency_cm-1": 104, "symmetry": "A2", "allowed_in": "Raman", "gruneisen_parameter": null, "slope_cm-1_per_GPa": null, "kinetic_energy_and_motion": "O 78%, Zr 15%"}, {"frequency_cm-1": 127, "symmetry": "B1", "allowed_in": "Raman and infrared", "gruneisen_parameter": null, "slope_cm-1_per_GPa": null, "kinetic_energy_and_motion": "O 89%"}, {"frequency_cm-1": 131, "symmetry": "A1", "allowed_in": "Raman and infrared", "gruneisen_parameter": null, "slope_cm-1_per_GPa": null, "kinetic_energy_and_motion": "Zr 52%, O 29%"}, {"frequency_cm-1": 132, "symmetry": "B2", "allowed_in": "Raman and infrared", "gruneisen_parameter": null, "slope_cm-1_per_GPa": null, "kinetic_energy_and_motion": "Zr 53%, O 28%"}, {"frequency_cm-1": 151, "symmetry": "A1", "allowed_in": "Raman and infrared", "gruneisen_parameter": null, "slope_cm-1_per_GPa": null, "kinetic_energy_and_motion": "Zr 41%, Pb 27%, O 24%"}, {"frequency_cm-1": 162, "symmetry": "A1", "allowed_in": "Raman and infrared", "gruneisen_parameter": null, "slope_cm-1_per_GPa": null, "kinetic_energy_and_motion": "Zr 59%, O 23%"}, {"frequency_cm-1": 185, "symmetry": "B1", "allowed_in": "Raman and infrared", "gruneisen_parameter": null, "slope_cm-1_per_GPa": null, "kinetic_energy_and_motion": "O 82%, Zr 16%"}, {"frequency_cm-1": 185, "symmetry": "B2", "allowed_in": "Raman and infrared", "gruneisen_parameter": null, "slope_cm-1_per_GPa": null, "kinetic_energy_and_motion": "Zr 47%, O 36%"}, {"frequency_cm-1": 186, "symmetry": "A1", "allowed_in": "Raman and infrared", "gruneisen_parameter": null, "slope_cm-1_per_GPa": null, "kinetic_energy_and_motion": "Zr 43%, O 33%"}, {"frequency_cm-1": 192, "symmetry": "A2", "allowed_in": "Raman", "gruneisen_parameter": null, "slope_cm-1_per_GPa": null, "kinetic_energy_and_motion": "O 87%"}, {"frequency_cm-1": 198, "symmetry": "B2", "allowed_in": "Raman and infrared", "gruneisen_parameter": null, "slope_cm-1_per_GPa": null, "kinetic_energy_and_motion": "O 49%, Ti 31%, Zr 19%"}, {"frequency_cm-1": 199, "symmetry": "B1", "allowed_in": "Raman and infrared", "gruneisen_parameter": null, "slope_cm-1_per_GPa": null, "kinetic_energy_and_motion": "O 64%, Zr 32%"}, {"frequency_cm-1": 205, "symmetry": "B2", "allowed_in": "Raman and infrared", "gruneisen_parameter": null, "slope_cm-1_per_GPa": null, "kinetic_energy_and_motion": "O 64%, Zr 33%"}, {"frequency_cm-1": 206, "symmetry": "A1", "allowed_in": "Raman and infrared", "gruneisen_parameter": null, "slope_cm-1_per_GPa": null, "kinetic_energy_and_motion": "O 84%"}, {"frequency_cm-1": 214, "symmetry": "B1", "allowed_in": "Raman and infrared", "gruneisen_parameter": null, "slope_cm-1_per_GPa": null, "kinetic_energy_and_motion": "O 72%"}, {"frequency_cm-1": 223, "symmetry": "A2", "allowed_in": "Raman", "gruneisen_parameter": null, "slope_cm-1_per_GPa": null, "kinetic_energy_and_motion": "O 90%"}, {"frequency_cm-1": 225, "symmetry": "B2", "allowed_in": "Raman and infrared", "gruneisen_parameter": null, "slope_cm-1_per_GPa": null, "kinetic_energy_and_motion": "O 54%, Ti 35%"}, {"frequency_cm-1": 238, "symmetry": "B2", "allowed_in": "Raman and infrared", "gruneisen_parameter": null, "slope_cm-1_per_GPa": null, "kinetic_energy_and_motion": "O 91%"}, {"frequency_cm-1": 251, "symmetry": "A2", "allowed_in": "Raman", "gruneisen_parameter": null, "slope_cm-1_per_GPa": null, "kinetic_energy_and_motion": "Zr 48%, O 40%"}, {"frequency_cm-1": 252, "symmetry": "A1", "allowed_in": "Raman and infrared", "gruneisen_parameter": null, "slope_cm-1_per_GPa": null, "kinetic_energy_and_motion": "O 85%"}, {"frequency_cm-1": 255, "symmetry": "B1", "allowed_in": "Raman and infrared", "gruneisen_parameter": null, "slope_cm-1_per_GPa": null, "kinetic_energy_and_motion": "O 75%"}, {"frequency_cm-1": 262, "symmetry": "B1", "allowed_in": "Raman and infrared", "gruneisen_parameter": null, "slope_cm-1_per_GPa": null, "kinetic_energy_and_motion": "O 90%"}, {"frequency_cm-1": 262, "symmetry": "B2", "allowed_in": "Raman and infrared", "gruneisen_parameter": null, "slope_cm-1_per_GPa": null, "kinetic_energy_and_motion": "O 86%"}, {"frequency_cm-1": 267, "symmetry": "A2", "allowed_in": "Raman", "gruneisen_parameter": null, "slope_cm-1_per_GPa": null, "kinetic_energy_and_motion": "O 99%"}, {"frequency_cm-1": 272, "symmetry": "B1", "allowed_in": "Raman and infrared", "gruneisen_parameter": null, "slope_cm-1_per_GPa": null, "kinetic_energy_and_motion": "O 87%"}, {"frequency_cm-1": 280, "symmetry": "A2", "allowed_in": "Raman", "gruneisen_parameter": null, "slope_cm-1_per_GPa": null, "kinetic_energy_and_motion": "O 97%"}, {"frequency_cm-1": 286, "symmetry": "A1", "allowed_in": "Raman and infrared", "gruneisen_parameter": null, "slope_cm-1_per_GPa": null, "kinetic_energy_and_motion": "O 78%, Zr 18%"}, {"frequency_cm-1": 292, "symmetry": "B1", "allowed_in": "Raman and infrared", "gruneisen_parameter": null, "slope_cm-1_per_GPa": null, "kinetic_energy_and_motion": "O 58%, Zr 35%"}, {"frequency_cm-1": 293, "symmetry": "B2", "allowed_in": "Raman and infrared", "gruneisen_parameter": null, "slope_cm-1_per_GPa": null, "kinetic_energy_and_motion": "O 85%"}, {"frequency_cm-1": 294, "symmetry": "A1", "allowed_in": "Raman and infrared", "gruneisen_parameter": null, "slope_cm-1_per_GPa": null, "kinetic_energy_and_motion": "O 83%"}, {"frequency_cm-1": 303, "symmetry": "A2", "allowed_in": "Raman", "gruneisen_parameter": null, "slope_cm-1_per_GPa": null, "kinetic_energy_and_motion": "O 85%"}, {"frequency_cm-1": 324, "symmetry": "B1", "allowed_in": "Raman and infrared", "gruneisen_parameter": null, "slope_cm-1_per_GPa": null, "kinetic_energy_and_motion": "Zr 35%, Ti 33%, O 28%"}, {"frequency_cm-1": 325, "symmetry": "B2", "allowed_in": "Raman and infrared", "gruneisen_parameter": null, "slope_cm-1_per_GPa": null, "kinetic_energy_and_motion": "Zr 46%, O 36%"}, {"frequency_cm-1": 332, "symmetry": "B2", "allowed_in": "Raman and infrared", "gruneisen_parameter": null, "slope_cm-1_per_GPa": null, "kinetic_energy_and_motion": "O 63%, Ti 30%"}, {"frequency_cm-1": 357, "symmetry": "A1", "allowed_in": "Raman and infrared", "gruneisen_parameter": null, "slope_cm-1_per_GPa": null, "kinetic_energy_and_motion": "O 44%, Ti 44%"}, {"frequency_cm-1": 373, "symmetry": "A1", "allowed_in": "Raman and infrared", "gruneisen_parameter": null, "slope_cm-1_per_GPa": null, "kinetic_energy_and_motion": "O 67%, Ti 32%"}, {"frequency_cm-1": 383, "symmetry": "A2", "allowed_in": "Raman", "gruneisen_parameter": null, "slope_cm-1_per_GPa": null, "kinetic_energy_and_motion": "Ti 66%, O 26%"}, {"frequency_cm-1": 415, "symmetry": "A1", "allowed_in": "Raman and infrared", "gruneisen_parameter": null, "slope_cm-1_per_GPa": null, "kinetic_energy_and_motion": "O 90%"}, {"frequency_cm-1": 430, "symmetry": "B2", "allowed_in": "Raman and infrared", "gruneisen_parameter": null, "slope_cm-1_per_GPa": null, "kinetic_energy_and_motion": "O 83%"}, {"frequency_cm-1": 448, "symmetry": "A1", "allowed_in": "Raman and infrared", "gruneisen_parameter": null, "slope_cm-1_per_GPa": null, "kinetic_energy_and_motion": "O 77%, Ti 22%"}, {"frequency_cm-1": 449, "symmetry": "B1", "allowed_in": "Raman and infrared", "gruneisen_parameter": null, "slope_cm-1_per_GPa": null, "kinetic_energy_and_motion": "O 100%; stretches Ti–O"}, {"frequency_cm-1": 457, "symmetry": "B2", "allowed_in": "Raman and infrared", "gruneisen_parameter": null, "slope_cm-1_per_GPa": null, "kinetic_energy_and_motion": "O 95%"}, {"frequency_cm-1": 510, "symmetry": "A2", "allowed_in": "Raman", "gruneisen_parameter": null, "slope_cm-1_per_GPa": null, "kinetic_energy_and_motion": "O 98%; stretches Ti–O"}, {"frequency_cm-1": 514, "symmetry": "B2", "allowed_in": "Raman and infrared", "gruneisen_parameter": null, "slope_cm-1_per_GPa": null, "kinetic_energy_and_motion": "O 95%; stretches Ti–O"}, {"frequency_cm-1": 516, "symmetry": "B1", "allowed_in": "Raman and infrared", "gruneisen_parameter": null, "slope_cm-1_per_GPa": null, "kinetic_energy_and_motion": "O 98%; stretches Ti–O"}, {"frequency_cm-1": 532, "symmetry": "A1", "allowed_in": "Raman and infrared", "gruneisen_parameter": null, "slope_cm-1_per_GPa": null, "kinetic_energy_and_motion": "O 93%"}, {"frequency_cm-1": 536, "symmetry": "B2", "allowed_in": "Raman and infrared", "gruneisen_parameter": null, "slope_cm-1_per_GPa": null, "kinetic_energy_and_motion": "O 94%"}, {"frequency_cm-1": 551, "symmetry": "A1", "allowed_in": "Raman and infrared", "gruneisen_parameter": null, "slope_cm-1_per_GPa": null, "kinetic_energy_and_motion": "O 94%"}, {"frequency_cm-1": 552, "symmetry": "B1", "allowed_in": "Raman and infrared", "gruneisen_parameter": null, "slope_cm-1_per_GPa": null, "kinetic_energy_and_motion": "O 97%"}, {"frequency_cm-1": 565, "symmetry": "A2", "allowed_in": "Raman", "gruneisen_parameter": null, "slope_cm-1_per_GPa": null, "kinetic_energy_and_motion": "O 99%"}, {"frequency_cm-1": 665, "symmetry": "B2", "allowed_in": "Raman and infrared", "gruneisen_parameter": null, "slope_cm-1_per_GPa": null, "kinetic_energy_and_motion": "O 83%, Ti 15%; stretches Ti–O"}, {"frequency_cm-1": 682, "symmetry": "A1", "allowed_in": "Raman and infrared", "gruneisen_parameter": null, "slope_cm-1_per_GPa": null, "kinetic_energy_and_motion": "O 81%, Ti 17%; stretches Ti–O"}, {"frequency_cm-1": 718, "symmetry": "B2", "allowed_in": "Raman and infrared", "gruneisen_parameter": null, "slope_cm-1_per_GPa": null, "kinetic_energy_and_motion": "O 87%; stretches Ti–O"}, {"frequency_cm-1": 735, "symmetry": "A1", "allowed_in": "Raman and infrared", "gruneisen_parameter": null, "slope_cm-1_per_GPa": null, "kinetic_energy_and_motion": "O 89%; stretches Ti–O"}, {"frequency_cm-1": 755, "symmetry": "B2", "allowed_in": "Raman and infrared", "gruneisen_parameter": null, "slope_cm-1_per_GPa": null, "kinetic_energy_and_motion": "O 97%; stretches Ti–O"}, {"frequency_cm-1": 779, "symmetry": "A1", "allowed_in": "Raman and infrared", "gruneisen_parameter": null, "slope_cm-1_per_GPa": null, "kinetic_energy_and_motion": "O 98%"}], "bulk_modulus_GPa": 106, "percent_change_of_axes_for_1_percent_of_volume": {"a": 0.13, "b": 0.13, "c": 0.74}}, "structure": {"cell": {"a": 5.692, "b": 28.484, "c": 4.302}, "sites": [["Pb", "2a", 0, 0, 0], ["Pb", "4e", 0, 0.2032, 0.0131], ["Pb", "4e", 0, 0.3966, 0.0047], ["Zr", "2b", 0, 0.5, 0.5668], ["Zr", "4e", 0, 0.1037, 0.5698], ["Ti", "4e", 0, 0.2977, 0.5634], ["O", "2b", 0, 0.5, 0.1096], ["O", "4c", 0.25, 0.25, 0.6586], ["O", "4e", 0, 0.1043, 0.1116], ["O", "4e", 0, 0.2967, 0.1571], ["O", "8f", 0.2369, 0.3457, 0.6532], ["O", "8f", 0.2477, 0.0516, 0.6505]], "relaxed_in": "r²SCAN", "starting_structure": "a calculated one from the Alexandria database"}, "ground_state": {"method": "r²SCAN", "program": "dft", "energy_above_hull_meV_per_atom": 31, "magnetic_order": "none"}, "notes_on_the_results": {"notes": ["The lines at 532, 536 and 551 cm⁻¹ move too unevenly on the two sides to have a single slope. Squeezing and stretching give Grüneisen parameters of 1.52 and 0.52 at 532 cm⁻¹; 1.47 and 0.52 at 536 cm⁻¹; 1.33 and 0.48 at 551 cm⁻¹. Any other figure for such a line is the mean of the two sides', and counts as no value.", "An imaginary frequency means that in r²SCAN the crystal would distort along that vibration. Moving the atoms along the vibration at 40i cm⁻¹ would lower the space group to P2.", "No shift counts as a value, since the structure is unstable as calculated.", "Its harmonic spectrum, by frozen waves, has a mode of 47i cm⁻¹ at Γ, so the crystal may distort at 0 K, and all of this is for the undistorted structure."]}, "run_times": {"this_property": ["r²SCAN relaxation in a fixed cell, 8 runs (25 atoms, 112 k-points): from 39 s (4 steps) to 80 s (8 steps) on 16 vCPUs (AMD EPYC), summing to 7.5 min.", "r²SCAN DFPT Γ-point phonons with their ground state, 3 runs (25 atoms, 30 k-points): 52 s to 2.4 min each on 16 vCPUs, summing to 4.4 min.", "Together these used 3.2 vCPU-hours."]}}